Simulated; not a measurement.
{"material": "amorphous Al₂O₃ on SiGe", "family": "amorphous insulators on silicon, germanium and other cubic channels", "design": {"channel": "SiGe", "host": "Al", "guest": "Al", "share": 0.5, "nitrogen": 0}, "what": "one periodic stack of amorphous Al₂O₃ and SiGe(001), with two interfaces", "formula": "Al58Ge44O103Si44", "method": "A stack is periodic, with two abrupt interfaces on SiGe(001), and has no native oxide, interlayer, hydrogen or fixed charge. The insulator has just enough extra anions to take the electrons of the faces' cut bonds. The channel is an unstrained, ordered cell of eight atoms, and not a random alloy. The insulator was melted and quenched between the faces by the learned potential PET-MAD, with every mass set to 25 u, under restraints that keep the channel whole, its back bonds free of anions, the anions apart and the film unpolarised. Then r²SCAN relaxed it for up to about eight steps at one k-point, with the channel's inner planes held, and lined up the two sides by the potentials at their atoms. The insulator's edges are medians over 6 cells of the glass alone, which PET-MAD quenched and r²SCAN relaxed. They are from PBE0 with 1/ε∞ of exact exchange, in one snapshot of PET-MAD's zero-point and 300 K vibrations. The channel's edges are HSE06's at r²SCAN's lattice, with the valence edge raised as spin–orbit coupling raises r²SCAN's. The code is our DFT code, but for the channel's lattice and spin–orbit shift and the glass's ε∞, which are VASP's.", "check_against_measurements": {"summary": "This method failed its check, against internal photoemission from one group on 12 channels and photoemission from seven groups on silicon. Between channels, a change in the insulator's conduction edge over the channel's valence edge was 0.68 eV off (root mean square), where 0.5 was allowed and predicting no change gives 0.70. A change of insulator was 0.69 eV off for electrons, against 0.64, and 0.87 for holes, against 0.92. Without silica, both were about twice as far off as predicting no change. Against internal photoemission, the conduction edges of insulators other than silica lay 0.5 eV too low on silicon, on average, and 0.5 eV too high on germanium. Barriers for holes were 0.7 eV too high on average, and Al₂O₃'s and HfO₂'s on silicon 0.9 to 2.3 eV too high. Nine of the alloy channels weren't compared, SiGe among them. The channel's gap, which the barrier for electrons subtracts, is unchecked, as are the density, the permittivity and the bonds.", "properties": {}}, "caveats": ["The potential feels no long-range field, and it sets where the ions near the interface end up, and so the interface's dipole. Melting eight pairs again in r²SCAN moved their mean barriers by up to 0.7 eV, and the standard errors leave that out.", "A stack has a gap if r²SCAN gives it over 0.3 eV at its one k-point. The others are averaged in, and the mean is unsound if they are the majority.", "By our own rule, a cell is partly crystallised if its cations' strongest Bragg peak is over half a perfect crystal's. Glassy ones have 0.15 to 0.4 of it, and some lie between.", "The hybrid's gaps of these glasses can miss those of real films by about 2 eV either way. Silica's is 9.9 eV against a measured 8.9 (Afanas'ev and Stesmans, 2000)."], "this_stack": {"electron_barrier_ev": 2.498, "hole_barrier_ev": 3.871, "r2scan_gap_at_one_k_point_ev": 0.792}, "mean_of_all_stacks": {"electron_barrier_ev": 2.337, "hole_barrier_ev": 4.032, "percent_with_a_gap": 90.0}, "partly_crystallised": false, "strongest_bragg_peak_of_the_cations": 0.301, "mean_atom_of_the_channel_faces": {"bonds_to_insulator_anions": 1.938, "bonds_to_insulator_cations": 0.0, "bonds_along_the_face": 0.0, "share_with_under_four_bonds": 0.062}, "largest_force_left_ev_angstrom": 0.046, "quench_ps": 14.1, "structure_from_learned_potential": {"lattice_angstrom": [[11.106, 0.0, 0.0], [0.0, 11.106, 0.0], [0.0, 0.0, 31.227]], "sites_fractional": [["Si", 0.9749, 0.9918, 0.4394], ["Ge", 0.1867, 0.2095, 0.4523], ["Si", 0.9992, 0.4837, 0.4523], ["Ge", 0.263, 0.7703, 0.4428], ["Si", 0.4851, 0.972, 0.4461], ["Ge", 0.7722, 0.2931, 0.4436], ["Si", 0.5142, 0.5092, 0.4421], ["Ge", 0.7135, 0.7288, 0.4419], ["Si", 0.1095, 0.3672, 0.4021], ["Ge", 0.372, 0.1242, 0.4084], ["Si", 0.1177, 0.8818, 0.3994], ["Ge", 0.3736, 0.6178, 0.4], ["Si", 0.6245, 0.3836, 0.397], ["Ge", 0.8684, 0.1325, 0.3987], ["Si", 0.6086, 0.8703, 0.3966], ["Ge", 0.8868, 0.6247, 0.4062], ["Si", 0.9983, 0.2478, 0.3546], ["Ge", 0.2501, 0.0051, 0.3571], ["Si", 0.0022, 0.749, 0.3572], ["Ge", 0.2404, 0.4932, 0.3575], ["Si", 0.5006, 0.2477, 0.3582], ["Ge", 0.7412, 0.9997, 0.3561], ["Si", 0.4944, 0.7432, 0.3539], ["Ge", 0.7546, 0.5082, 0.3561], ["Si", 0.1223, 0.125, 0.3112], ["Ge", 0.3778, 0.375, 0.3112], ["Si", 0.1223, 0.625, 0.3112], ["Ge", 0.3778, 0.875, 0.3112], ["Si", 0.6223, 0.125, 0.3112], ["Ge", 0.8778, 0.375, 0.3112], ["Si", 0.6223, 0.625, 0.3112], ["Ge", 0.8778, 0.875, 0.3112], ["Si", 0.0027, 0.0, 0.2667], ["Ge", 0.2472, 0.25, 0.2667], ["Si", 0.0027, 0.5, 0.2667], ["Ge", 0.2472, 0.75, 0.2667], ["Si", 0.5027, 0.0, 0.2667], ["Ge", 0.7472, 0.25, 0.2667], ["Si", 0.5027, 0.5, 0.2667], ["Ge", 0.7472, 0.75, 0.2667], ["Si", 0.1223, 0.375, 0.2223], ["Ge", 0.3778, 0.125, 0.2223], ["Si", 0.1223, 0.875, 0.2223], ["Ge", 0.3778, 0.625, 0.2223], ["Si", 0.6223, 0.375, 0.2223], ["Ge", 0.8778, 0.125, 0.2223], ["Si", 0.6223, 0.875, 0.2223], ["Ge", 0.8778, 0.625, 0.2223], ["Si", 0.0027, 0.25, 0.1778], ["Ge", 0.2472, 0.0, 0.1778], ["Si", 0.0027, 0.75, 0.1778], ["Ge", 0.2472, 0.5, 0.1778], ["Si", 0.5027, 0.25, 0.1778], ["Ge", 0.7472, 0.0, 0.1778], ["Si", 0.5027, 0.75, 0.1778], ["Ge", 0.7472, 0.5, 0.1778], ["Si", 0.1223, 0.125, 0.1334], ["Ge", 0.3778, 0.375, 0.1334], ["Si", 0.1223, 0.625, 0.1334], ["Ge", 0.3778, 0.875, 0.1334], ["Si", 0.6223, 0.125, 0.1334], ["Ge", 0.8778, 0.375, 0.1334], ["Si", 0.6223, 0.625, 0.1334], ["Ge", 0.8778, 0.875, 0.1334], ["Si", 0.0052, 0.0023, 0.0884], ["Ge", 0.2449, 0.2495, 0.0889], ["Si", 0.0059, 0.5039, 0.0871], ["Ge", 0.2486, 0.7457, 0.0874], ["Si", 0.5069, 0.0008, 0.0897], ["Ge", 0.7481, 0.2461, 0.0884], ["Si", 0.5096, 0.499, 0.0882], ["Ge", 0.7465, 0.7486, 0.087], ["Si", 0.1298, 0.3792, 0.0425], ["Ge", 0.3846, 0.1288, 0.0479], ["Si", 0.1226, 0.876, 0.0441], ["Ge", 0.3942, 0.6307, 0.0436], ["Si", 0.6251, 0.3678, 0.0431], ["Ge", 0.8894, 0.1351, 0.0435], ["Si", 0.6242, 0.8819, 0.043], ["Ge", 0.8833, 0.631, 0.0418], ["Si", 0.9914, 0.2769, 0.9978], ["Ge", 0.277, 0.9848, 0.0042], ["Si", 0.9875, 0.7763, 0.9972], ["Ge", 0.294, 0.4762, 0.0014], ["Si", 0.4869, 0.2566, 0.0], ["Ge", 0.779, 0.9878, 0.0], ["Si", 0.4859, 0.7815, 0.9978], ["Ge", 0.7748, 0.4755, 0.0015], ["O", 0.9363, 0.9141, 0.7032], ["O", 0.0164, 0.3681, 0.6994], ["O", 0.3284, 0.5716, 0.548], ["Al", 0.4311, 0.4448, 0.5353], ["O", 0.9464, 0.2439, 0.5434], ["O", 0.0651, 0.7136, 0.96], ["O", 0.6874, 0.8046, 0.6548], ["Al", 0.3078, 0.8884, 0.5273], ["O", 0.8114, 0.5603, 0.8074], ["Al", 0.1746, 0.6476, 0.9287], ["O", 0.186, 0.9286, 0.6557], ["O", 0.1879, 0.2771, 0.5024], ["O", 0.8049, 0.0127, 0.7764], ["Al", 0.7722, 0.2073, 0.6578], ["Al", 0.6443, 0.0456, 0.7745], ["Al", 0.6699, 0.6681, 0.9272], ["O", 0.8175, 0.3384, 0.7646], ["O", 0.597, 0.133, 0.8723], ["Al", 0.006, 0.5203, 0.8607], ["O", 0.7067, 0.7868, 0.4967], ["O", 0.25, 0.2593, 0.9006], ["Al", 0.7262, 0.4415, 0.8997], ["O", 0.5648, 0.9542, 0.8086], ["Al", 0.9434, 0.2739, 0.7363], ["Al", 0.9659, 0.0757, 0.5299], ["Al", 0.4138, 0.7471, 0.6779], ["O", 0.8675, 0.5094, 0.8857], ["Al", 0.5887, 0.2604, 0.833], ["Al", 0.3278, 0.178, 0.8586], ["O", 0.711, 0.2615, 0.6036], ["O", 0.2964, 0.7785, 0.7166], ["O", 0.7599, 0.78, 0.82], ["O", 0.4423, 0.7923, 0.8476], ["O", 0.837, 0.4699, 0.5768], ["Al", 0.0578, 0.5168, 0.682], ["O", 0.082, 0.1182, 0.6455], ["O", 0.3806, 0.6869, 0.6294], ["Al", 0.2254, 0.1753, 0.761], ["Al", 0.6576, 0.3472, 0.7483], ["Al", 0.817, 0.8971, 0.5138], ["O", 0.7153, 0.5329, 0.9529], ["O", 0.0352, 0.1769, 0.8659], ["Al", 0.392, 0.1428, 0.5517], ["Al", 0.6587, 0.1193, 0.5124], ["O", 0.1296, 0.5277, 0.8933], ["O", 0.326, 0.1229, 0.6041], ["Al", 0.257, 0.4299, 0.8836], ["O", 0.0413, 0.082, 0.4752], ["Al", 0.7985, 0.8262, 0.6133], ["Al", 0.2314, 0.6609, 0.7511], ["O", 0.5768, 0.4391, 0.5623], ["Al", 0.8311, 0.4061, 0.8154], ["O", 0.3724, 0.0268, 0.8778], ["Al", 0.067, 0.7583, 0.8086], ["O", 0.7083, 0.3576, 0.8466], ["Al", 0.3155, 0.2852, 0.618], ["O", 0.2438, 0.0376, 0.9516], ["O", 0.4445, 0.4433, 0.4804], ["O", 0.9641, 0.9045, 0.5359], ["Al", 0.7655, 0.9086, 0.9057], ["O", 0.7093, 0.3074, 0.9275], ["O", 0.3837, 0.3059, 0.5583], ["Al", 0.3668, 0.4087, 0.8018], ["Al", 0.07, 0.2961, 0.6454], ["O", 0.2268, 0.1488, 0.8171], ["Al", 0.8474, 0.9115, 0.8156], ["O", 0.3814, 0.8735, 0.4628], ["Al", 0.9507, 0.5765, 0.6013], ["O", 0.1918, 0.5418, 0.7115], ["Al", 0.2949, 0.9364, 0.698], ["Al", 0.5622, 0.4085, 0.6668], ["Al", 0.3298, 0.6882, 0.851], ["O", 0.1649, 0.3057, 0.595], ["O", 0.9866, 0.3937, 0.8267], ["O", 0.2408, 0.3269, 0.6668], ["O", 0.4492, 0.4603, 0.7008], ["O", 0.7988, 0.7532, 0.9096], ["O", 0.8775, 0.8985, 0.4587], ["O", 0.361, 0.533, 0.8602], ["O", 0.4485, 0.9101, 0.6738], ["O", 0.6238, 0.8842, 0.8829], ["O", 0.2724, 0.5381, 0.9501], ["Al", 0.1368, 0.1483, 0.918], ["O", 0.6631, 0.3018, 0.6917], ["Al", 0.5661, 0.2902, 0.5839], ["O", 0.6721, 0.5223, 0.7311], ["O", 0.4324, 0.284, 0.8391], ["O", 0.087, 0.5382, 0.4897], ["O", 0.6079, 0.6118, 0.4582], ["O", 0.7222, 0.8798, 0.5667], ["O", 0.7375, 0.0298, 0.944], ["Al", 0.586, 0.79, 0.8258], ["O", 0.8044, 0.0579, 0.5197], ["O", 0.6871, 0.2562, 0.4886], ["O", 0.5349, 0.166, 0.9639], ["Al", 0.9442, 0.7501, 0.7141], ["O", 0.5848, 0.6601, 0.5691], ["O", 0.3028, 0.3159, 0.7552], ["O", 0.1279, 0.9901, 0.8924], ["O", 0.4765, 0.318, 0.6307], ["O", 0.9102, 0.269, 0.6328], ["O", 0.0643, 0.221, 0.7687], ["O", 0.982, 0.674, 0.8452], ["O", 0.056, 0.7217, 0.7534], ["Al", 0.6091, 0.9403, 0.6722], ["O", 0.5522, 0.152, 0.5535], ["Al", 0.6511, 0.1674, 0.9261], ["O", 0.2183, 0.7131, 0.809], ["O", 0.3756, 0.8685, 0.9803], ["Al", 0.0977, 0.2713, 0.8237], ["Al", 0.1077, 0.2467, 0.549], ["Al", 0.6934, 0.5502, 0.5887], ["Al", 0.0312, 0.9726, 0.6614], ["Al", 0.1906, 0.0368, 0.6066], ["O", 0.3919, 0.3575, 0.9832], ["O", 0.8971, 0.3808, 0.984], ["Al", 0.1733, 0.62, 0.5279], ["O", 0.8888, 0.8772, 0.9804], ["O", 0.5319, 0.4137, 0.7801], ["O", 0.9579, 0.8801, 0.6192], ["O", 0.6494, 0.9804, 0.7241], ["O", 0.2225, 0.757, 0.5008], ["Al", 0.2678, 0.9274, 0.9075], ["O", 0.0484, 0.2032, 0.9589], ["O", 0.3322, 0.0404, 0.5179], ["Al", 0.0157, 0.0213, 0.8566], ["O", 0.4438, 0.8164, 0.5465], ["O", 0.5597, 0.7328, 0.9577], ["O", 0.2029, 0.8892, 0.573], ["O", 0.6598, 0.5925, 0.878], ["Al", 0.5216, 0.9879, 0.8626], ["O", 0.0102, 0.9082, 0.814], ["O", 0.9763, 0.6502, 0.673], ["O", 0.2166, 0.3822, 0.8302], ["O", 0.8643, 0.1616, 0.7068], ["O", 0.2676, 0.0551, 0.7304], ["Al", 0.2978, 0.4146, 0.7104], ["O", 0.6521, 0.533, 0.6449], ["O", 0.8206, 0.6729, 0.6003], ["Al", 0.8529, 0.3131, 0.583], ["O", 0.8871, 0.3955, 0.4653], ["Al", 0.7272, 0.6361, 0.7703], ["O", 0.7913, 0.7152, 0.7261], ["Al", 0.8111, 0.0145, 0.7159], ["Al", 0.6057, 0.7962, 0.5417], ["Al", 0.0536, 0.8311, 0.5742], ["O", 0.352, 0.5557, 0.7689], ["Al", 0.8118, 0.6529, 0.8588], ["O", 0.8614, 0.9786, 0.8675], ["Al", 0.4238, 0.6794, 0.5782], ["O", 0.5298, 0.6817, 0.706], ["O", 0.5802, 0.6731, 0.7866], ["Al", 0.5075, 0.5589, 0.7489], ["O", 0.578, 0.0093, 0.4835], ["O", 0.0631, 0.6682, 0.568], ["Al", 0.6762, 0.6531, 0.6859], ["O", 0.0449, 0.4731, 0.6278], ["O", 0.2519, 0.7641, 0.8989], ["O", 0.7311, 0.0438, 0.6557], ["O", 0.1009, 0.0905, 0.5608], ["O", 0.622, 0.2, 0.7807]]}, "structure_after_r2scan": {"lattice_angstrom": [[11.106, 0.0, 0.0], [0.0, 11.106, 0.0], [0.0, 0.0, 31.227]], "sites_fractional": [["Si", 0.9718, 0.9824, 0.4412], ["Ge", 0.225, 0.2444, 0.4461], ["Si", 0.9969, 0.4805, 0.4503], ["Ge", 0.2646, 0.7676, 0.4414], ["Si", 0.4857, 0.9673, 0.4455], ["Ge", 0.7738, 0.2872, 0.4445], ["Si", 0.5144, 0.504, 0.4409], ["Ge", 0.7104, 0.7245, 0.4417], ["Si", 0.1118, 0.373, 0.3993], ["Ge", 0.3807, 0.1233, 0.407], ["Si", 0.1169, 0.8779, 0.4001], ["Ge", 0.3743, 0.6165, 0.3999], ["Si", 0.6281, 0.3783, 0.3975], ["Ge", 0.871, 0.1276, 0.4001], ["Si", 0.6103, 0.8677, 0.3964], ["Ge", 0.8837, 0.6252, 0.4069], ["Si", 0.9973, 0.2451, 0.3546], ["Ge", 0.2481, 0.0036, 0.3575], ["Si", 0.0009, 0.7474, 0.357], ["Ge", 0.2427, 0.4961, 0.3556], ["Si", 0.5027, 0.2486, 0.3572], ["Ge", 0.742, 0.9992, 0.3559], ["Si", 0.4943, 0.7429, 0.3536], ["Ge", 0.754, 0.5065, 0.3561], ["Si", 0.1223, 0.125, 0.3112], ["Ge", 0.3778, 0.375, 0.3112], ["Si", 0.1223, 0.625, 0.3112], ["Ge", 0.3778, 0.875, 0.3112], ["Si", 0.6223, 0.125, 0.3112], ["Ge", 0.8778, 0.375, 0.3112], ["Si", 0.6223, 0.625, 0.3112], ["Ge", 0.8778, 0.875, 0.3112], ["Si", 0.0027, 0.0, 0.2667], ["Ge", 0.2472, 0.25, 0.2667], ["Si", 0.0027, 0.5, 0.2667], ["Ge", 0.2472, 0.75, 0.2667], ["Si", 0.5027, 0.0, 0.2667], ["Ge", 0.7472, 0.25, 0.2667], ["Si", 0.5027, 0.5, 0.2667], ["Ge", 0.7472, 0.75, 0.2667], ["Si", 0.1223, 0.375, 0.2223], ["Ge", 0.3778, 0.125, 0.2223], ["Si", 0.1223, 0.875, 0.2223], ["Ge", 0.3778, 0.625, 0.2223], ["Si", 0.6223, 0.375, 0.2223], ["Ge", 0.8778, 0.125, 0.2223], ["Si", 0.6223, 0.875, 0.2223], ["Ge", 0.8778, 0.625, 0.2223], ["Si", 0.0027, 0.25, 0.1778], ["Ge", 0.2472, 0.0, 0.1778], ["Si", 0.0027, 0.75, 0.1778], ["Ge", 0.2472, 0.5, 0.1778], ["Si", 0.5027, 0.25, 0.1778], ["Ge", 0.7472, 0.0, 0.1778], ["Si", 0.5027, 0.75, 0.1778], ["Ge", 0.7472, 0.5, 0.1778], ["Si", 0.1223, 0.125, 0.1334], ["Ge", 0.3778, 0.375, 0.1334], ["Si", 0.1223, 0.625, 0.1334], ["Ge", 0.3778, 0.875, 0.1334], ["Si", 0.6223, 0.125, 0.1334], ["Ge", 0.8778, 0.375, 0.1334], ["Si", 0.6223, 0.625, 0.1334], ["Ge", 0.8778, 0.875, 0.1334], ["Si", 0.0055, 0.0008, 0.0881], ["Ge", 0.2444, 0.249, 0.0895], ["Si", 0.0051, 0.5029, 0.0874], ["Ge", 0.2492, 0.7456, 0.0881], ["Si", 0.5061, 0.0011, 0.09], ["Ge", 0.7491, 0.2448, 0.0884], ["Si", 0.5113, 0.4974, 0.0894], ["Ge", 0.7477, 0.7477, 0.0875], ["Si", 0.1279, 0.377, 0.0432], ["Ge", 0.3826, 0.1281, 0.0479], ["Si", 0.1228, 0.8731, 0.0435], ["Ge", 0.3959, 0.6291, 0.0461], ["Si", 0.624, 0.3664, 0.0433], ["Ge", 0.8892, 0.1326, 0.0425], ["Si", 0.6233, 0.8795, 0.0439], ["Ge", 0.8825, 0.629, 0.0412], ["Si", 0.9916, 0.2758, 0.9975], ["Ge", 0.278, 0.9815, 0.0044], ["Si", 0.9862, 0.7741, 0.9967], ["Ge", 0.2913, 0.4785, 0.0051], ["Si", 0.4828, 0.2585, 0.0004], ["Ge", 0.7761, 0.9842, 0.001], ["Si", 0.4873, 0.7763, 0.9993], ["Ge", 0.7729, 0.4727, 0.0016], ["O", 0.9388, 0.9043, 0.703], ["O", 0.0172, 0.3572, 0.6971], ["O", 0.3295, 0.5609, 0.5463], ["Al", 0.4323, 0.4342, 0.5336], ["O", 0.9472, 0.2314, 0.542], ["O", 0.057, 0.7142, 0.9573], ["O", 0.6928, 0.7916, 0.655], ["Al", 0.3088, 0.8786, 0.5265], ["O", 0.8145, 0.5508, 0.8076], ["Al", 0.1721, 0.6445, 0.929], ["O", 0.1882, 0.9167, 0.6545], ["O", 0.1916, 0.2687, 0.499], ["O", 0.8081, 0.0005, 0.7756], ["Al", 0.773, 0.1963, 0.6567], ["Al", 0.6474, 0.0325, 0.7743], ["Al", 0.6697, 0.6628, 0.9271], ["O", 0.8217, 0.3294, 0.764], ["O", 0.5908, 0.1182, 0.8728], ["Al", 0.0086, 0.5097, 0.8627], ["O", 0.704, 0.7772, 0.4972], ["O", 0.2515, 0.2544, 0.8974], ["Al", 0.7248, 0.4336, 0.8992], ["O", 0.5722, 0.9396, 0.809], ["Al", 0.945, 0.2647, 0.7345], ["Al", 0.9647, 0.0612, 0.53], ["Al", 0.416, 0.7333, 0.677], ["O", 0.8679, 0.4988, 0.8858], ["Al", 0.5936, 0.244, 0.8338], ["Al", 0.3321, 0.1692, 0.857], ["O", 0.7107, 0.2509, 0.603], ["O", 0.2989, 0.7656, 0.7158], ["O", 0.7629, 0.7693, 0.821], ["O", 0.4453, 0.7918, 0.8484], ["O", 0.8356, 0.4559, 0.5741], ["Al", 0.0567, 0.5075, 0.6803], ["O", 0.0829, 0.1063, 0.6447], ["O", 0.3806, 0.6716, 0.629], ["Al", 0.225, 0.1625, 0.7584], ["Al", 0.6617, 0.3351, 0.7474], ["Al", 0.815, 0.8857, 0.514], ["O", 0.7133, 0.5249, 0.9521], ["O", 0.0377, 0.1719, 0.8636], ["Al", 0.3935, 0.1313, 0.5511], ["Al", 0.6604, 0.1105, 0.5124], ["O", 0.1318, 0.5127, 0.8964], ["O", 0.3258, 0.1134, 0.603], ["Al", 0.2597, 0.4235, 0.8793], ["O", 0.0321, 0.0641, 0.478], ["Al", 0.8024, 0.8112, 0.6128], ["Al", 0.233, 0.6491, 0.7508], ["O", 0.5771, 0.4281, 0.5608], ["Al", 0.8354, 0.3967, 0.815], ["O", 0.368, 0.017, 0.8765], ["Al", 0.0714, 0.7492, 0.8096], ["O", 0.71, 0.348, 0.8453], ["Al", 0.3143, 0.2766, 0.6151], ["O", 0.246, 0.0347, 0.9517], ["O", 0.4431, 0.4339, 0.4785], ["O", 0.9613, 0.8887, 0.5363], ["Al", 0.7662, 0.9009, 0.9066], ["O", 0.7032, 0.2982, 0.9257], ["O", 0.3838, 0.2952, 0.5564], ["Al", 0.3716, 0.3879, 0.7949], ["Al", 0.07, 0.2856, 0.6428], ["O", 0.2313, 0.1447, 0.815], ["Al", 0.848, 0.9017, 0.8159], ["O", 0.3834, 0.8678, 0.4619], ["Al", 0.9511, 0.5605, 0.5962], ["O", 0.1914, 0.5305, 0.7107], ["Al", 0.2969, 0.9225, 0.6964], ["Al", 0.5624, 0.3973, 0.6653], ["Al", 0.3308, 0.6878, 0.853], ["O", 0.1632, 0.2947, 0.5917], ["O", 0.9917, 0.3864, 0.8269], ["O", 0.2395, 0.3186, 0.6635], ["O", 0.4483, 0.4523, 0.6983], ["O", 0.8021, 0.745, 0.9103], ["O", 0.8709, 0.8881, 0.4582], ["O", 0.3594, 0.5388, 0.8675], ["O", 0.4514, 0.8963, 0.6724], ["O", 0.6251, 0.8713, 0.8846], ["O", 0.2705, 0.5602, 0.9586], ["Al", 0.1362, 0.1476, 0.9168], ["O", 0.6636, 0.2914, 0.6908], ["Al", 0.5668, 0.28, 0.5828], ["O", 0.6758, 0.5127, 0.7305], ["O", 0.4367, 0.2748, 0.8366], ["O", 0.0875, 0.5303, 0.4877], ["O", 0.6075, 0.6051, 0.4585], ["O", 0.722, 0.8665, 0.5677], ["O", 0.7327, 0.0227, 0.9448], ["Al", 0.5905, 0.7752, 0.8264], ["O", 0.802, 0.0453, 0.5213], ["O", 0.6915, 0.2494, 0.4903], ["O", 0.5302, 0.1655, 0.9649], ["Al", 0.9458, 0.7406, 0.7154], ["O", 0.5845, 0.6487, 0.5694], ["O", 0.3045, 0.3013, 0.7504], ["O", 0.1216, 0.988, 0.8941], ["O", 0.4761, 0.3075, 0.6291], ["O", 0.9103, 0.257, 0.631], ["O", 0.0664, 0.213, 0.767], ["O", 0.9873, 0.6632, 0.8466], ["O", 0.0588, 0.7126, 0.7546], ["Al", 0.6123, 0.9272, 0.6716], ["O", 0.5528, 0.1415, 0.5533], ["Al", 0.6441, 0.1577, 0.9263], ["O", 0.2235, 0.7053, 0.8092], ["O", 0.3774, 0.8639, 0.9824], ["Al", 0.1031, 0.2651, 0.8215], ["Al", 0.1084, 0.233, 0.5453], ["Al", 0.694, 0.5384, 0.5877], ["Al", 0.0335, 0.9601, 0.6606], ["Al", 0.1907, 0.0262, 0.6055], ["O", 0.3866, 0.3592, 0.9839], ["O", 0.8934, 0.3765, 0.9838], ["Al", 0.1753, 0.6102, 0.5255], ["O", 0.885, 0.8742, 0.9809], ["O", 0.5323, 0.4003, 0.776], ["O", 0.9606, 0.8661, 0.619], ["O", 0.6506, 0.9691, 0.7236], ["O", 0.2253, 0.748, 0.4992], ["Al", 0.2614, 0.925, 0.9078], ["O", 0.0505, 0.2069, 0.9577], ["O", 0.3338, 0.03, 0.5171], ["Al", 0.0124, 0.0162, 0.8569], ["O", 0.4435, 0.8054, 0.5465], ["O", 0.5624, 0.7252, 0.9598], ["O", 0.2035, 0.8775, 0.5719], ["O", 0.6614, 0.5876, 0.8774], ["Al", 0.5151, 0.9644, 0.8622], ["O", 0.0112, 0.8984, 0.8158], ["O", 0.975, 0.6399, 0.6752], ["O", 0.2242, 0.3791, 0.8261], ["O", 0.8641, 0.1523, 0.7061], ["O", 0.2675, 0.0404, 0.7293], ["Al", 0.2972, 0.4051, 0.7066], ["O", 0.6545, 0.521, 0.6441], ["O", 0.8233, 0.6586, 0.5987], ["Al", 0.8527, 0.2991, 0.581], ["O", 0.8882, 0.391, 0.465], ["Al", 0.7291, 0.6247, 0.7703], ["O", 0.7924, 0.7078, 0.7274], ["Al", 0.8125, 0.0042, 0.7148], ["Al", 0.6053, 0.7851, 0.5425], ["Al", 0.0548, 0.8179, 0.5734], ["O", 0.3543, 0.5426, 0.7681], ["Al", 0.8156, 0.644, 0.8593], ["O", 0.8586, 0.973, 0.8674], ["Al", 0.4233, 0.6676, 0.5776], ["O", 0.5332, 0.6711, 0.7054], ["O", 0.5817, 0.6598, 0.787], ["Al", 0.5093, 0.5483, 0.7472], ["O", 0.5786, 0.0044, 0.4827], ["O", 0.0646, 0.6555, 0.5656], ["Al", 0.6804, 0.641, 0.6857], ["O", 0.0433, 0.4644, 0.6261], ["O", 0.2473, 0.7636, 0.8988], ["O", 0.7322, 0.0332, 0.6554], ["O", 0.1017, 0.0788, 0.5601], ["O", 0.6274, 0.1872, 0.7811]]}, "definitions": "The barrier for holes is the channel's valence edge less the insulator's, and that for electrons is the insulator's conduction edge less the channel's. By our own rule, the glass's valence edge passes over one filled level for every 20 anions, which in oxides usually puts it 0.2 to 0.7 eV under the highest, and with nitrogen can put it further. Its conduction edge passes over up to as many empty levels that are spread over fewer than ten atoms.", "run_times": ["r²SCAN and HSE06 on the channel's crystal in our DFT code (8 atoms): 40 s on 16 vCPUs (AMD EPYC).", "melt, quench and vibrations of the glass with PET-MAD, 6 runs (125 atoms): 1,840 to 2,189 s each on 4 vCPUs (Intel Xeon).", "r²SCAN relaxation of the glass in our DFT code, 6 runs (125 atoms): 111 to 282 s each on 16 vCPUs (AMD EPYC, Intel Xeon).", "levels of the glass in our DFT code, once with HSE06 and twice with dielectric-dependent PBE0, 6 runs (125 atoms): 141 to 354 s each on 16 vCPUs (AMD EPYC, Intel Xeon).", "melt and quench of the insulator on the channel with PET-MAD, 10 runs (249 atoms): 605 to 2,844 s each on 16 vCPUs (AMD EPYC, Intel Xeon).", "r²SCAN relaxation of the stack in our DFT code, 10 runs (249 atoms): 119 to 431 s each on 16 vCPUs (AMD EPYC, Intel Xeon)."]}